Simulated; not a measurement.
{"formula": "Zr2Co2Zn", "space_group": "P4/mbm", "property": "Bader charges", "method": {"name": "r²SCAN, with Bader's analysis of the density", "program": "our DFT code", "known_error": "In our tests on over 100 crystals, our DFT code's and VASP's mean charges of an element differed by 0.01 e in the median, and by about 0.3 e at most, in perchlorates, where our DFT code's match a calculation with all the electrons."}, "notes": ["A Bader charge is not an oxidation state: in a salt it's usually smaller, and in an alloy it also counts how the atoms share the space.", "Our own script averages the atoms' charges, and gives any maximum of the density on a bond between two like atoms of a non-metal or metalloid to those atoms.", "Electrons between the atoms, as in an electride, count as an atom's unless the density has a maximum there.", "The remaining notes are on the crystal's structure and ground state.", "r²SCAN puts the magnetic metals Cr, Fe and Co too low in energy beside many of their compounds, so one that has been made can seem unstable, most of all where that element is among its competing phases.", "r²SCAN can give a metal moments that are too large, or that the real one lacks, and can choose the wrong order."], "caution": "The crystal's structure or ground state is in some doubt; see the notes after the results.", "values": {"mean_charges_e": {"Zr": 1.43, "Co": -1.15, "Zn": -0.55}, "mean_basin_volumes_Å3": {"Zr": 14.4, "Co": 16.9, "Zn": 18.3}}, "structure": {"cell": {"a": 6.969, "c": 3.332}, "sites": [["Zr", "4g", 0.18, 0.68, 0], ["Co", "4h", 0.3813, 0.8813, 0.5], ["Zn", "2b", 0, 0, 0.5]], "relaxed_in": "r²SCAN", "starting_structure": "a calculated one from the Open Quantum Materials Database"}, "ground_state": {"method": "r²SCAN", "program": "our DFT code", "energy_above_hull_meV_per_atom": 84, "magnetic_order": "antiferromagnetic"}, "notes_on_the_results": {"notes": ["The remaining notes are on the crystal's structure and ground state.", "Another structure of this formula, one from OQMD in space group Immm, lies 44 meV per atom below the crystal.", "In its magnetic order, a distortion strains the crystal by up to 0.4%, which is averaged out in the structure that is given."]}, "run_times": {"this_property": ["Our DFT code, r²SCAN single point with Bader charges (20 atoms, 288 k-points, spin-polarised): 3.1 min on 16 vCPUs (Intel Xeon)."]}}